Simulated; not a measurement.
{"defect": "interstitial O", "place": "1.1 Å into the amorphous SiO₂ from interface 2, amorphous InGaZnO₄ over amorphous SiO₂", "stack": "amorphous SiO₂ on amorphous InGaZnO₄ (model 2)", "series": ["interstitial O in a stack of amorphous SiO₂ on amorphous InGaZnO₄ (model 2), by its depth at interface 2, amorphous InGaZnO₄ over amorphous SiO₂"], "model": "The clean cell has 245 atoms and is 11.0 × 11.0 Å in the plane. It repeats 14 Å of amorphous InGaZnO₄ and 13 Å of amorphous SiO₂, with no vacuum. The periodic stack has 14 Å of amorphous InGaZnO₄ and 13 Å of amorphous SiO₂, with two abrupt interfaces and no hydrogen. Both glasses were melted and quenched together, with walls to keep their cations from mixing, on the learned potential NEP89, and then annealed on the learned potential PET-MAD, while a restraint kept the layers from polarising along the normal. This one was chosen from 8 that r²SCAN relaxed, by their energies, gaps, built-in fields and odd coordinations. r²SCAN aged it by keeping whichever of 280 local disturbances lowered it, and relaxed its atoms and its period at a fixed area. It is one model of many possible local structures.", "method": "Plane-wave PAW DFT in our DFT code, with waves that fade out about a cutoff of 510 eV and end at 561, the one k-point (¼, ¼, ¼) and 0.01 eV of Gaussian smearing. The meta-GGA r²SCAN and the screened hybrid HSE06 each relaxed all the atoms, at a fixed lattice. The learned potential PET-MAD, which knows no charge, relaxed 74 starts near this site and proposed 29 forms. Rough neutral single points, and then the relaxed states' orbitals, suggested which charges could be stable with the Fermi level between about -0.7 and 4.2 eV on HSE06's scale below. No charge past ±4 was tried, nor past ±2 in a cell that differs from the clean one only by an O atom or an added H. r²SCAN relaxed the likeliest forms, and some that were built by rule, with the charge +2, +1, 0, −1 or −2. In each charge that it held, it also relaxed any new form among the lowest two that another learned potential found from those forms and 32 or more distortions. That search had two rounds, whose starts and forms are counted together, repeats included. The second had more and other distortions, and handed up to twice as many forms to r²SCAN. HSE06 relaxed the lowest of them and further starts, with the charge +2, +1, 0, −1 or −2. Each charge's lowest state was then solved again, in every functional, with a free spin and a search for lower electronic states. A charge counts only if it stays at the defect. Its periodic images are removed by this study's own solution of Komsa and Pasquarello's model, with a Gaussian charge and a fitted dipole between layers of calculated permittivity, lined up at the far atoms. As a check, HSE06 relaxed each state again in a cell of twice the area, without that search. A layer's band edges are calculated apart, in the same functional on a k-mesh, and lined up by the potential at its inner atoms. They are the bulk material's, and lack a thin layer's confinement, though a monolayer's are those of the lone sheet. A crystal's have r²SCAN's shift from spin–orbit coupling, which nothing else has, and a glass's lie in the tails of its bands. No energy has vibrations or temperature.", "known_errors": "Against 10 measured levels of dangling bonds at Si and SiC under SiO₂, HSE06 was 0.58 eV off on average (28% of the gap). That failed our check, as it did no better between like cases than predicting no change. On Si its +1/0 levels were on average 0.31 eV too low (28%), and its 0/−1 levels 0.13 eV too high (12%). On SiC those of a C adatom over a second-layer C, which may not be the measured centre, were 2.01 eV too high (62%). Against 46 measured levels of main-group defects in bulk crystals, placed in the middle of such stacks' channels, HSE06 gave a value for 43, and was 0.13 eV off on average (7% of the gap). That missed our marks, but beat predicting no change between like cases. Against 24 measured levels of transition metals placed likewise, HSE06 was 0.18 eV off on average (13% of the gap). That passed our check. Against 9 measured levels in insulators, which are less surely assigned, HSE06 gave a value for 7, and was 0.54 eV off on average (8% of the insulator's calculated gap), mostly too low. That missed our marks, but beat predicting no change between like cases. Against 36 measured valence offsets at insulators, HSE06 was 0.73 eV off on average (36% of their size), mostly too low. That missed our marks, but beat predicting no change between like cases. HSE06's isotropic hyperfine couplings were a median of 22% from 9 measured ones. That missed our marks, but beat predicting no change between like cases. This stack's HSE06 barrier for holes from amorphous InGaZnO₄ into amorphous SiO₂, as a mean over its interfaces, is 0.48 eV (30%) under one laboratory's measurement. A 4×4 k-mesh moved r²SCAN's formation energies of seven defects by up to 0.03 eV (about 1%) in a stack on Si that is 12 Å wide, and a Si vacancy's by 0.18 eV (about 5%) in one of 11 Å. The search for forms had one round unless the method says two, and it can miss a lower one, above all in a glass. After one round, a harder search put some charge over 0.1 eV lower in r²SCAN in 18 of 70 random defects, by 0.55 eV on average (19% of those formation energies) and up to 1.3. After two, a third round did so in 8 of 50 others, by 0.47 eV on average (23% of those formation energies) and up to 1.0. A state with fewer than two unpaired electrons had our DFT code's light search for lower electronic states, and its standard one lowered none of 180 such states. In 139 defects, VASP's r²SCAN levels on the same structures differed by 0.02 eV on average (0.8% of the first layer's HSE06 gap).", "notes": ["In HSE06 these atoms have left their sites in the clean stack, by up to 1.8 Å: in charge −2, O101. The energies and levels of such a charge include that rearrangement.", "In charge 0 and −2 the atoms ended in different forms in HSE06 and r²SCAN, so part of their difference is one of structure.", "In HSE06's charge −1 and −2 the stack has rebonded well beyond the defect, and an atom over 5 Å away has moved by over 1 Å. Its energy and levels include that rearrangement.", "In HSE06's charge 0, −1 and −2 the added atom has displaced one of the stack's own, which leaves O74 or O101 as the interstitial. ", "A cell of twice the area moves HSE06's energy of charge −1 by +0.24 eV, so the values aren't converged to better than that.", "In a cell of twice the area, charge −1 relaxed to other bonds, which is part of its change there.", "A level within about 1 eV of an edge of amorphous InGaZnO₄ may be that of a carrier which the glass traps by itself, beside the defect.", "In charge +1 it lies 1.5 Å into the amorphous InGaZnO₄ from interface 2, amorphous InGaZnO₄ over amorphous SiO₂.", "In the cell of twice the area, the stack rearranged far from the defect in charge −2, so that gives no check."], "conventions": "Edges, levels and orbitals count from each functional's own valence edge of amorphous InGaZnO₄, where that layer comes nearest to the defect. A formation energy has the Fermi level there, and exchanges atoms with O₂ molecules. Atoms keep their numbers in the clean stack. The near atoms' places count from the defect's centre, with z across the layers. Each is at its periodic image nearest that, so a bond may cross the cell's edge. An IAO charge is an atom's charge in our DFT code's intrinsic atomic orbitals. A distortion includes any shift of whole layers against each other, which so small a cell can exaggerate.", "band_edges_eV": {"HSE06": {"amorphous InGaZnO₄": {"valence": 0.0, "conduction": 2.62}, "amorphous SiO₂": {"valence": -0.74, "conduction": 6.74}}, "HISS": {"amorphous InGaZnO₄": {"valence": 0.0, "conduction": 3.55}, "amorphous SiO₂": {"valence": -0.88, "conduction": 7.66}}, "TASK": {"amorphous InGaZnO₄": {"valence": 0.0, "conduction": 2.47}, "amorphous SiO₂": {"valence": -0.94, "conduction": 7.56}}, "r²SCAN": {"amorphous InGaZnO₄": {"valence": 0.0}, "amorphous SiO₂": {"valence": -0.71, "conduction": 5.65}}}, "lowest held charges as the Fermi level rises through the gap of amorphous InGaZnO₄": {"HSE06": ["+1", "0", "−2"], "HISS": ["+1", "0", "−2"], "TASK": ["+1", "0", "−2"], "r²SCAN": ["+1", "0", "−2"]}, "charge_transition_levels": [{"charges": "+1/0", "eV": {"HSE06": 1.22, "HISS": 1.74, "TASK": 0.3, "r²SCAN": 0.37}, "against amorphous InGaZnO₄": {"in the gap": ["HSE06", "HISS", "TASK", "r²SCAN"]}, "in_HSE06": {"both_charges_can_be_the_lowest": true, "mass_weighted_distortion_angstrom_root_u": 15.1, "note": "The two charges differ in their bonds, so the distortion and any relaxation energy include that rebonding, which may have a barrier.", "from the edges of amorphous InGaZnO₄, eV": {"over_valence": 1.22, "under_conduction": 1.4}, "from the edges of amorphous SiO₂, eV": {"over_valence": 1.96, "under_conduction": 5.51}, "at the fixed atoms of charge +1": {"vertical_level_eV": 3.01, "relaxation_energy_eV": 1.78}, "eV in a cell of twice the area": 1.15}}, {"charges": "0/−1", "eV": {"HSE06": 2.37, "TASK": 1.1}, "against amorphous InGaZnO₄": {"in the gap": ["HSE06", "HISS", "TASK"]}, "in_HSE06": {"both_charges_can_be_the_lowest": false, "mass_weighted_distortion_angstrom_root_u": 32.2, "note": "The two charges differ in their bonds, so the distortion and any relaxation energy include that rebonding, which may have a barrier.", "from the edges of amorphous InGaZnO₄, eV": {"over_valence": 2.37, "under_conduction": 0.25}, "from the edges of amorphous SiO₂, eV": {"over_valence": 3.11, "under_conduction": 4.37}, "eV in a cell of twice the area": 2.64}}, {"charges": "0/−2", "eV": {"HSE06": 1.67, "HISS": 2.12, "TASK": 0.56, "r²SCAN": 0.89}, "against amorphous InGaZnO₄": {"in the gap": ["HSE06", "HISS", "TASK", "r²SCAN"]}, "in_HSE06": {"both_charges_can_be_the_lowest": true, "note": "The two charges differ in their bonds, so the distortion and any relaxation energy include that rebonding, which may have a barrier.", "from the edges of amorphous InGaZnO₄, eV": {"over_valence": 1.67}, "from the edges of amorphous SiO₂, eV": {"over_valence": 2.4, "under_conduction": 5.07}}}, {"charges": "−1/−2", "against amorphous InGaZnO₄": {"in the gap": ["HSE06", "HISS", "TASK"]}, "in_HSE06": {"both_charges_can_be_the_lowest": false, "note": "The two charges differ in their bonds, so the distortion and any relaxation energy include that rebonding, which may have a barrier.", "from the edges of amorphous InGaZnO₄, eV": {"under_conduction": 1.66}, "from the edges of amorphous SiO₂, eV": {"over_valence": 1.7, "under_conduction": 5.77}, "at the fixed atoms of charge −1": {"vertical_level_eV": 3.1, "relaxation_energy_eV": 2.13}}}], "U = E(q+1) + E(q−1) − 2E(q), in eV, by q": {"0": {"HSE06": 1.14, "HISS": 1.0, "TASK": 0.8}}, "charge_states": [{"charge": "+1", "formation_energy_eV": {"HSE06": 0.19, "HISS": -0.28, "r²SCAN": 0.88}, "in_HSE06": {"net_spin_moment_mu_B": 1, "atoms": [{"atom": "O246", "bonds_angstrom": {"O74": 1.319, "In37": 2.394}, "bond_angles_degrees": [101.2], "iao_charge": -0.19}, {"atom": "O74", "bonds_angstrom": {"O246": 1.319, "Zn50": 1.995, "In21": 2.177}, "bond_angles_degrees": [85.5, 118.0, 141.9], "iao_charge": -0.32, "iao_charge_in_the_clean_stack": -0.97}, {"atom": "In37", "bonds_angstrom": {"O219": 2.023, "O135": 2.067, "O115": 2.19, "O178": 2.214, "O246": 2.394}, "iao_charge": 1.2, "iao_charge_in_the_clean_stack": 1.19}, {"atom": "Zn59", "bonds_angstrom": {"O71": 1.957, "O119": 1.98, "O86": 2.133}, "bond_angles_degrees": [109.1, 115.6, 125.7], "iao_charge": 1.53, "iao_charge_in_the_clean_stack": 1.53}, {"atom": "O109", "bonds_angstrom": {"Ga3": 1.875, "In25": 2.171, "In38": 2.192}, "bond_angles_degrees": [93.7, 120.8, 135.0], "iao_charge": -0.85, "iao_charge_in_the_clean_stack": -0.9}], "new_bonds_angstrom": {"In37–O246": 2.39, "O74–O246": 1.32}, "broken_bonds_angstrom": {"In37–O74": 2.95, "Zn59–O109": 2.57}, "largest_move_of_a_host_atom_angstrom": {"within 5 Å": 0.65, "beyond": 0.3}, "hirshfeld_spins": {"O246": 0.52, "O74": 0.4}, "hyperfine_couplings_MHz": [{"atom": "O246", "isotope": "O-17", "isotropic": -45.2, "principal_values": [-239.9, 50.5, 53.8]}, {"atom": "O74", "isotope": "O-17", "isotropic": -45.9, "principal_values": [-197.2, 27.5, 32.1]}, {"atom": "In37", "isotope": "In-115", "isotropic": -111.6, "principal_values": [-118.3, -116.4, -100.1]}, {"atom": "In21", "isotope": "In-115", "isotropic": -21.5, "principal_values": [-22.7, -21.7, -20.2]}], "localised_orbitals": [{"eV": 2.23, "spin": "down", "filling": 0.0, "share_on_the_near_atoms": 0.97, "largest_shares": {"O246": 0.48, "O74": 0.38}}], "included_correction_for_periodic_images_eV": 0.04, "near_atoms_angstrom": {"O74": [0.29, 0.48, -0.32], "O246": [0.3, -0.83, -0.18], "Zn50": [-1.47, 1.38, -0.57], "In21": [2.03, 0.46, 1.0], "In37": [-1.15, -1.12, 1.7], "O135": [-2.26, 0.52, 1.1], "O178": [0.55, 0.02, 2.55], "O217": [2.88, 0.56, -0.91], "O125": [-1.18, -1.32, -2.57], "O129": [-0.38, 2.49, 2.0], "O219": [-0.47, -2.97, 1.26], "O103": [-0.51, 2.81, -1.62], "O92": [-2.71, 0.83, -1.91], "O231": [2.89, -1.2, 1.96], "O139": [-2.99, -2.18, 0.34], "Ga14": [-2.28, 2.29, 1.93], "O81": [-2.53, 2.93, 0.13], "O115": [-2.4, -1.68, 3.41], "In25": [-3.69, 0.04, 4.45], "Ga3": [3.8, -0.51, 5.59], "O119": [-2.86, -0.22, 6.46], "In38": [5.11, -3.03, 4.73], "O109": [-5.41, -0.97, 5.29], "O71": [-4.03, -3.25, 5.72], "Zn59": [-3.79, -1.86, 7.08], "O86": [-5.43, -1.92, 8.44]}}, "change of HSE06's formation energy in a cell of twice the area, eV": 0.05, "higher_forms_without_the_electronic_search": {"r²SCAN": [{"eV_higher": 0.22, "net_spin_moment_mu_B": 1, "new_bonds_angstrom": {"In21–O246": 2.16, "O74–O246": 1.32}, "broken_bonds_angstrom": {"In21–O74": 2.96, "Zn59–O109": 2.59}}]}}, {"charge": "0", "formation_energy_eV": {"HISS": 1.46, "r²SCAN": 1.26}, "in_HSE06": {"net_spin_moment_mu_B": 0, "atoms": [{"atom": "O246", "bonds_angstrom": {"Zn50": 1.894, "In21": 2.008, "In37": 2.105}, "bond_angles_degrees": [100.4, 104.6, 128.3], "iao_charge": -0.97}, {"atom": "In21", "bonds_angstrom": {"O246": 2.008, "O217": 2.123, "O225": 2.159, "O231": 2.163, "O178": 2.278}, "iao_charge": 1.26, "iao_charge_in_the_clean_stack": 1.26}, {"atom": "O74", "bonds_angstrom": {"O125": 1.431, "Si146": 1.678}, "bond_angles_degrees": [110.1], "iao_charge": -0.48, "iao_charge_in_the_clean_stack": -0.97}, {"atom": "In37", "bonds_angstrom": {"O219": 2.045, "O135": 2.085, "O246": 2.105, "O178": 2.253, "O115": 2.393, "O139": 2.467}, "iao_charge": 1.19, "iao_charge_in_the_clean_stack": 1.19}, {"atom": "Zn50", "bonds_angstrom": {"O246": 1.894, "O92": 1.98, "O81": 2.072, "O103": 2.086, "O135": 2.265}, "iao_charge": 1.54, "iao_charge_in_the_clean_stack": 1.54}, {"atom": "O125", "bonds_angstrom": {"O74": 1.431, "Si148": 1.647}, "bond_angles_degrees": [110.6], "iao_charge": -0.51, "iao_charge_in_the_clean_stack": -0.91}, {"atom": "Si146", "bonds_angstrom": {"O112": 1.605, "O92": 1.605, "O108": 1.62, "O74": 1.678}, "bond_angles_degrees": [96.1, 108.8, 110.7, 111.3, 111.4, 117.9], "iao_charge": 1.79, "iao_charge_in_the_clean_stack": 1.78}], "new_bonds_angstrom": {"In21–O246": 2.01, "In37–O246": 2.11, "Zn50–O246": 1.89, "O74–O125": 1.43, "O74–Si146": 1.68}, "broken_bonds_angstrom": {"In21–O74": 4.56, "In37–O74": 4.35, "Zn50–O74": 3.0, "O125–Si146": 2.55}, "largest_move_of_a_host_atom_angstrom": {"within 5 Å": 2.99, "beyond": 0.43}, "localised_orbitals": [{"eV": -0.23, "spin": "both", "filling": 1.0, "share_on_the_near_atoms": 0.56, "largest_shares": {"O246": 0.23, "O135": 0.09, "O81": 0.07, "O227": 0.05}}], "included_correction_for_periodic_images_eV": 0.0, "near_atoms_angstrom": {"O246": [0.0, 0.0, 0.0], "Zn50": [-1.29, 1.27, -0.57], "In21": [1.78, 0.34, 0.86], "In37": [-1.11, -1.04, 1.46], "O178": [0.49, -0.06, 2.7], "O135": [-2.48, 0.51, 1.21], "O217": [0.49, -1.02], "O74": [-0.7, -0.59, -2.85], "O125": [-1.25, -1.76, -2.24], "O219": [-0.37, -2.94], "O129": [-0.4, 2.45, 2.03], "O103": [2.83, -1.61], "O92": [-2.67, 1.04, -1.97], "O231": [2.8, -1.25, 1.91], "O139": [-2.93, -2.28, 0.34], "Ga14": [-2.29, 2.26, 1.92], "O81": [-2.45, 2.84, 0.11], "Si146": [-1.93, 0.47, -3.27], "Si148": [-0.38, -3.09, -2.66], "O225": [3.5, 1.32, 1.72], "O108": [-0.97, 1.59, -3.94], "O115": [-2.4, -1.67, 3.37], "O112": [-3.02, -0.24, -4.21]}}, "change of HSE06's formation energy in a cell of twice the area, eV": -0.03, "higher_forms_without_the_electronic_search": {"r²SCAN": [{"eV_higher": 0.03, "net_spin_moment_mu_B": 0, "new_bonds_angstrom": {"In21–O246": 2.02, "In37–O246": 2.11, "Zn50–O246": 1.89, "O74–O125": 1.47, "O74–Si146": 1.68}, "broken_bonds_angstrom": {"In21–O74": 4.53, "In37–O74": 4.34, "Zn50–O74": 2.98, "O125–Si146": 2.56}}, {"eV_higher": 0.17, "net_spin_moment_mu_B": 0, "new_bonds_angstrom": {"In21–O101": 2.36, "In31–O227": 2.31, "In31–O246": 2.38, "Zn47–O70": 2.28, "O101–O246": 1.48, "Si161–O246": 1.67}, "broken_bonds_angstrom": {"In31–O101": 3.12, "O101–Si161": 2.36}}, {"eV_higher": 0.47, "net_spin_moment_mu_B": 0, "new_bonds_angstrom": {"In21–O246": 2.03, "In37–O246": 2.08, "Zn50–O246": 1.97, "O74–O103": 1.48}, "broken_bonds_angstrom": {"In21–O74": 2.78, "In37–O74": 4.29, "Zn50–O103": 2.71}}, {"eV_higher": 0.66, "net_spin_moment_mu_B": 0, "new_bonds_angstrom": {"In31–O227": 2.34, "O101–O246": 1.47, "Si161–O246": 1.64}, "broken_bonds_angstrom": {"O101–Si161": 2.42}}, {"eV_higher": 0.83, "net_spin_moment_mu_B": 0, "new_bonds_angstrom": {"Zn41–O246": 1.99, "O223–O246": 1.5}}, {"eV_higher": 0.86, "net_spin_moment_mu_B": 0, "new_bonds_angstrom": {"In21–O246": 2.27, "In31–O227": 2.26, "In31–O246": 2.2, "Zn47–O70": 2.16, "O101–O246": 1.46}, "broken_bonds_angstrom": {"In31–O101": 2.85}}, {"eV_higher": 1.05, "net_spin_moment_mu_B": 0, "new_bonds_angstrom": {"In21–O246": 2.16, "In31–O246": 2.13, "Zn47–O70": 2.19, "O217–O246": 1.49}, "broken_bonds_angstrom": {"In31–O217": 2.99}}]}}, {"charge": "−1", "formation_energy_eV": {"HSE06": 3.78, "HISS": 4.2}, "in_HSE06": {"net_spin_moment_mu_B": 1, "atoms": [{"atom": "O246", "bonds_angstrom": {"In31": 2.099, "In39": 2.12}, "bond_angles_degrees": [125.1], "iao_charge": -0.45}, {"atom": "Ga9", "bonds_angstrom": {"O81": 1.813, "O121": 1.838, "O189": 1.846, "O83": 1.901}, "bond_angles_degrees": [96.1, 97.7, 98.3, 102.7, 118.4, 137.3], "iao_charge": 1.01, "iao_charge_in_the_clean_stack": 1.05}, {"atom": "O103", "bonds_angstrom": {"Si166": 1.618, "Zn50": 2.095, "Zn47": 2.098}, "bond_angles_degrees": [108.7, 109.7, 123.2], "iao_charge": -1.07, "iao_charge_in_the_clean_stack": -1.0}, {"atom": "In22", "bonds_angstrom": {"O227": 2.047, "O206": 2.055, "O209": 2.097, "O83": 2.252}, "bond_angles_degrees": [81.8, 95.9, 96.1, 111.3, 119.2, 143.2], "iao_charge": 1.26, "iao_charge_in_the_clean_stack": 1.26}, {"atom": "O81", "bonds_angstrom": {"Ga9": 1.813, "Ga14": 1.951, "Zn50": 1.992}, "bond_angles_degrees": [93.3, 100.4, 120.6], "iao_charge": -0.91, "iao_charge_in_the_clean_stack": -0.89}, {"atom": "O92", "bonds_angstrom": {"Si146": 1.605, "Zn50": 1.993, "Zn53": 2.131}, "bond_angles_degrees": [97.7, 109.4, 148.8], "iao_charge": -1.12, "iao_charge_in_the_clean_stack": -1.03}, {"atom": "In31", "bonds_angstrom": {"O100": 2.011, "O246": 2.099, "O217": 2.114, "O101": 2.135, "O124": 2.146}, "iao_charge": 1.3, "iao_charge_in_the_clean_stack": 1.27}, {"atom": "O68", "bonds_angstrom": {"Ga2": 1.863, "Zn53": 1.963, "In26": 2.412}, "bond_angles_degrees": [100.5, 102.3, 112.4], "iao_charge": -0.99, "iao_charge_in_the_clean_stack": -0.94}], "new_bonds_angstrom": {"In26–O68": 2.41, "In31–O246": 2.1, "In36–O192": 2.3, "In39–O246": 2.12, "In40–O80": 2.44, "Zn42–O101": 1.98, "Zn47–O103": 2.1, "Zn53–O92": 2.13, "Zn59–O131": 2.29}, "broken_bonds_angstrom": {"Ga9–O103": 2.35, "In22–O81": 2.59, "In22–O92": 3.12, "In31–O68": 3.48, "In34–O192": 3.16, "In39–O68": 2.62, "In39–O101": 3.91, "Zn42–O137": 2.52, "Zn53–O73": 3.71}, "largest_move_of_a_host_atom_angstrom": {"within 5 Å": 1.75, "beyond": 1.03}, "hirshfeld_spins": {"O246": 0.86}, "hyperfine_couplings_MHz": [{"atom": "O246", "isotope": "O-17", "isotropic": -42.1, "principal_values": [-313.1, 92.3, 94.5]}, {"atom": "In39", "isotope": "In-115", "isotropic": -116.0, "principal_values": [-121.9, -114.0, -112.2]}, {"atom": "O101", "isotope": "O-17", "isotropic": -8.5, "principal_values": [-31.6, 2.7, 3.3]}, {"atom": "In21", "isotope": "In-115", "isotropic": -22.1, "principal_values": [-23.5, -21.6, -21.1]}], "localised_orbitals": [{"eV": 2.62, "spin": "down", "filling": 0.0, "share_on_the_near_atoms": 0.97, "largest_shares": {"O246": 0.8}}], "included_correction_for_periodic_images_eV": -0.01, "near_atoms_angstrom": {"O74": [0.22, 0.25, -0.01], "In37": [-0.95, -0.81, 1.42], "Zn50": [-1.07, 1.55, -0.52], "In21": [2.05, 0.44, 0.81], "O178": [0.62, 0.09, 2.69], "O135": [-2.46, 0.63, 1.33], "O92": [-2.46, 0.59, -1.56], "O219": [-0.28, 1.22], "O125": [-1.38, -2.63], "O217": [3.0, 0.29, -1.15], "O129": [-0.38, 2.58, 2.07], "Si146": [-1.81, 0.0, -2.91], "O139": [-2.76, -2.08, 0.24], "O103": [-0.17, 2.99, -1.75], "O81": [-2.36, 2.94, 0.08], "O246": [3.07, -2.17, -0.4], "O231": [3.06, -0.98, 2.06], "Ga14": [-2.27, 2.38, 1.95], "Zn53": [-3.91, 0.42, -0.01], "Si166": [0.17, 2.34, -3.19], "Zn47": [1.44, 4.18, -1.14], "In31": [3.95, -1.33, -2.11], "Ga9": [4.44, -0.48], "O121": [0.18, 4.77, 0.16], "In26": [-3.81, -2.32, 2.03], "In39": [4.12, -2.75, 1.35], "O100": [3.34, -0.68, -3.91], "Ga2": [4.85, 0.0, 2.21], "O68": [-5.22, -0.8, 0.81], "O227": [-5.01, 1.97, -0.35], "In22": [-4.17, 3.2, -1.75], "O83": [-2.45, 4.6, -2.13], "O124": [-4.92, -1.37, -2.38], "O101": [3.83, -3.43, -2.48], "O189": [-2.39, -5.23, 0.46], "O206": [-4.68, 2.96, -3.73], "O209": [-5.41, 4.61, -0.82]}}, "change of HSE06's formation energy in a cell of twice the area, eV": 0.24}, {"charge": "−2", "formation_energy_eV": {"HSE06": 4.74, "HISS": 5.7, "r²SCAN": 3.04}, "in_HSE06": {"net_spin_moment_mu_B": 0, "atoms": [{"atom": "O246", "bonds_angstrom": {"In31": 2.035, "In39": 2.042, "In21": 2.146}, "bond_angles_degrees": [105.9, 106.8, 128.1], "iao_charge": -0.86}, {"atom": "In21", "bonds_angstrom": {"O74": 2.041, "O217": 2.094, "O231": 2.124, "O246": 2.146, "O225": 2.315}, "iao_charge": 1.28, "iao_charge_in_the_clean_stack": 1.26}, {"atom": "O178", "bonds_angstrom": {"Ga16": 1.885, "Ga10": 1.899, "In37": 2.129}, "bond_angles_degrees": [112.8, 117.2, 124.7], "iao_charge": -0.8, "iao_charge_in_the_clean_stack": -0.78}, {"atom": "In22", "bonds_angstrom": {"O227": 2.044, "O206": 2.065, "O209": 2.088, "O83": 2.254}, "bond_angles_degrees": [82.4, 94.8, 96.4, 114.8, 121.2, 141.0], "iao_charge": 1.27, "iao_charge_in_the_clean_stack": 1.26}, {"atom": "O81", "bonds_angstrom": {"Ga9": 1.81, "Ga14": 1.932, "Zn50": 2.0}, "bond_angles_degrees": [94.0, 100.1, 122.3], "iao_charge": -0.92, "iao_charge_in_the_clean_stack": -0.89}, {"atom": "O92", "bonds_angstrom": {"Si146": 1.598, "Zn50": 2.004, "Zn53": 2.145}, "bond_angles_degrees": [99.1, 109.3, 148.2], "iao_charge": -1.12, "iao_charge_in_the_clean_stack": -1.03}, {"atom": "In31", "bonds_angstrom": {"O100": 2.033, "O246": 2.035, "O217": 2.133, "O101": 2.136, "O124": 2.192}, "iao_charge": 1.29, "iao_charge_in_the_clean_stack": 1.27}, {"atom": "O68", "bonds_angstrom": {"Ga2": 1.866, "Zn53": 1.964, "In26": 2.284}, "bond_angles_degrees": [103.3, 106.5, 118.8], "iao_charge": -0.98, "iao_charge_in_the_clean_stack": -0.94}], "new_bonds_angstrom": {"In21–O246": 2.15, "In26–O68": 2.28, "In31–O246": 2.03, "In36–O192": 2.29, "In39–O246": 2.04, "In40–O80": 2.39, "Zn42–O101": 2.02, "Zn47–O103": 2.2, "Zn53–O92": 2.15}, "broken_bonds_angstrom": {"In21–O178": 2.95, "In22–O81": 2.69, "In22–O92": 3.19, "In31–O68": 3.64, "In34–O192": 3.18, "In36–O87": 2.79, "In39–O101": 3.95, "Zn50–O135": 2.56, "Zn53–O73": 3.92}, "largest_move_of_a_host_atom_angstrom": {"within 5 Å": 1.84, "beyond": 1.09}, "included_correction_for_periodic_images_eV": 0.04, "near_atoms_angstrom": {"O74": [0.28, 0.18, 0.05], "Zn50": [-0.94, 1.54, -0.48], "In37": [-0.94, -0.82, 1.46], "In21": [2.26, -0.02, 0.52], "O135": [-2.45, 0.61, 1.37], "O92": [-2.36, 0.6, -1.54], "O178": [0.46, -0.03, 2.86], "O219": [-0.29, -2.78, 1.29], "O125": [-0.89, -1.35, -2.64], "O217": [2.96, 0.46, -1.4], "O129": [-0.38, 2.54, 2.1], "Si146": [-1.73, 0.04, -2.89], "O139": [-2.76, -2.1, 0.23], "O103": [-0.12, 3.03, -1.73], "O246": [3.13, -1.81, -0.29], "O81": [-2.28, 2.91, 0.08], "Ga14": [-2.26, 2.37, 1.93], "Zn53": [-3.86, 0.42, -0.01], "O231": [3.05, -1.0, 2.23], "Ga16": [-0.21, 1.47, 3.78], "Ga10": [1.83, -1.03, 3.7], "O225": [3.72, 1.42, 1.59], "In31": [3.93, -1.31, -2.09], "Ga9": [-1.46, 4.41, -0.51], "In26": [-3.86, -2.32, 2.02], "In39": [4.04, -2.75, 1.28], "O100": [3.41, -0.64, -3.94], "O68": [-5.12, -0.76, 0.93], "O227": [-4.94, 1.96, -0.44], "Ga2": [4.82, -0.04, 2.29], "In22": [-4.15, 3.23, -1.83], "O124": [-4.89, -1.32, -2.39], "O83": [-2.4, 4.61, -2.16], "O101": [3.89, -3.38, -2.62], "O206": [-4.56, 3.0, -3.84], "O209": [-5.36, 4.62, -0.85]}}, "higher_forms_without_the_electronic_search": {"HSE06": [{"net_spin_moment_mu_B": 0, "new_bonds_angstrom": {"In21–O219": 2.42, "In21–O246": 2.06, "In31–O246": 2.21, "In39–O246": 2.12, "Zn42–O101": 1.98, "Zn53–O92": 2.21, "Si161–O246": 1.89}, "broken_bonds_angstrom": {"Ga2–O84": 2.53, "In21–O178": 3.17, "In21–O225": 3.78, "In22–O92": 2.77, "In39–O101": 3.64, "Zn45–O63": 2.67, "Zn53–O73": 3.19}}], "r²SCAN": [{"eV_higher": 0.13, "net_spin_moment_mu_B": 0, "new_bonds_angstrom": {"In21–O219": 2.39, "In21–O246": 2.07, "In26–O236": 2.42, "In31–O246": 2.21, "In39–O246": 2.12, "Zn42–O101": 1.97, "Zn53–O92": 2.21, "Si161–O246": 1.87}, "broken_bonds_angstrom": {"Ga2–O84": 2.48, "In21–O178": 3.15, "In21–O225": 3.77, "In22–O92": 2.69, "In39–O101": 3.64, "Zn53–O73": 3.25}}]}}], "charges_tried_and_not_held": {"HSE06": {"+2": "the charge or a change of bonds went elsewhere in the stack"}, "r²SCAN": {"+2": "a hole lay in the stack's own filled states, wholly or in part", "−1": "a hole lay in the stack's own filled states, wholly or in part"}}, "agreement_of_the_functionals": {"formation_energies_of_one_sign": "3 of 4"}, "run_times": ["r²SCAN relaxation in our DFT code, 28 runs (245 to 246 atoms): 64 to 1,910 s each on 16 vCPUs (AMD EPYC, AMD EPYC 9755, Intel Xeon).", "search of the defect's forms with the learned potential PET-MAD, 2 runs (246 atoms): 433 to 482 s each on 16 vCPUs (AMD EPYC).", "r²SCAN single point with a search for lower states in our DFT code, 4 runs (245 to 246 atoms): 119 to 331 s each on 16 vCPUs (AMD EPYC, AMD EPYC 9755, Intel Xeon).", "r²SCAN rough single points on the proposed forms in our DFT code, 8 runs (246 atoms): 66 to 180 s each on 16 vCPUs (AMD EPYC, Intel Xeon).", "relaxations with a learned potential, and not DFT, 5 runs (246 atoms): 7 to 17 s each on one shared H100.", "HSE06 relaxation in our DFT code, 5 runs (245 to 246 atoms): 409 to 869 s each on 16 vCPUs (AMD EPYC, Intel Xeon 6975P-C).", "HSE06 single point with a search for lower states in our DFT code (245 atoms): 36 s on one H200.", "HSE06 relaxation in our DFT code, 3 runs (246 atoms): 594 to 1,316 s each on 32 vCPUs (AMD EPYC).", "HSE06 single point with a search for lower states in our DFT code, 6 runs (246 atoms): 948 to 2,683 s each on 32 vCPUs (AMD EPYC, Intel Xeon).", "HISS single point with a search for lower states in our DFT code, 4 runs (246 atoms): 971 to 3,155 s each on 32 vCPUs (AMD EPYC, Intel Xeon).", "HISS single point with a search for lower states in our DFT code (245 atoms): 61 s on one H200.", "TASK single point with a search for lower states in our DFT code, 5 runs (245 to 246 atoms): 170 to 226 s each on 16 vCPUs (AMD EPYC).", "HSE06 relaxation in our DFT code (490 atoms): 28 s on one H200.", "HSE06 relaxation in our DFT code, 4 runs (491 atoms): 65 to 212 s each on one H100."]}